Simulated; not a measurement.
{"material": "amorphous Si₃₅B₃₄Al₃₁ oxynitride with 33% N", "family": "silicate glasses and oxynitrides", "design": {"base": "Si", "second": "Al", "second_percent": 31, "third": "B", "third_percent": 34, "fourth": null, "fourth_percent": 0, "nitrogen": 33}, "nominal_atomic_percent": {"Al": 12.72, "B": 13.95, "N": 19.46, "O": 39.52, "Si": 14.36}, "method": "One cell of this glass, which learned potentials quenched from the melt and DFT then relaxed. One cell's values scatter about the glass's. Springs kept the hot anions from pairing. So fast a quench leaves more disorder than a real glass has, and the composition may really crystallise or unmix. VASP then calculated the cells in r²SCAN+rVV10 at one k-point, without spin. A cell counts as relaxed if no force is over 0.15 eV/Å. A learned potential proposes how the ions follow a strain or a field, and directions in which it slides are pinned. That can leave one cell's modulus a fifth too high. The moduli are Voigt's averages, an upper bound. Neighbours are counted within 1.32 times the cation's usual distance to its three nearest anions, and their means are over the cations. The mean bond length averages each kind of bond's median. The formation energy is from the elements' crystals and molecules, whose runs had their own cutoff and k-meshes, with no correction. The electrons' responses are plain r²SCAN's. The spectrum is of independent electrons on a finer mesh, with the empty bands raised by HSE06's shift. Tauc's line is fitted where α is 30,000 to 200,000 per cm, and no gap is given where it ends well below the cells' lowest transitions. The index is at 633 nm, from ε∞ in a finite field, with that spectrum's dispersion.", "check_against_measurements": {"summary": "Against measurements on dense films and bulk glasses of oxides and oxynitrides, this method's mean error, and its root-mean-square error in a change, were: density 1% low and 5% (45 cases); Young's modulus 18% low and 21% (29 cases); index 1% high and 3% (34 cases); dielectric constant κ 3% low and 37% (76 cases); Tauc gap 13% low and 23% (31 cases, and 1 with no value). Over amorphous materials of all sorts, they were 1% high and 2% for 50 bond lengths, and 1% high and 13% for 53 coordination numbers. No formation energy or thermal conductivity was compared.", "properties": {"density": {"bar": "met", "least_change_taken_as_resolved": "12%"}, "Young's modulus": {"bar": "missed, with an error in a change of 21% (23% among films), against a bar of 11% and 64% for predicting no change", "least_change_taken_as_resolved": "26%"}, "refractive index": {"bar": "missed, with an error in a change of 4.1% among films, against a bar of 3.5% and 19% for predicting no change", "least_change_taken_as_resolved": "7%"}, "dielectric constant κ": {"bar": "missed, with an error in a change of 37% (45% among films), against a bar of 15% and 90% for predicting no change", "least_change_taken_as_resolved": "45%"}, "Tauc gap": {"bar": "missed, with an error in a change of 23%, against a bar of 9% and 39% for predicting no change", "least_change_taken_as_resolved": "26%"}, "mean bond length": {"bar": "missed, with an error in a change of 2.7% among films, against a bar of 2% and 22% for predicting no change", "least_change_taken_as_resolved": "4%"}, "mean coordination number": {"bar": "missed, with an error in a change of 13% (15% among films), against a bar of 10% and 69% for predicting no change", "least_change_taken_as_resolved": "17%"}}}, "caution": "Some of these results are doubtful; see the notes after them.", "atoms_in_the_cell": {"Al": 13, "B": 14, "N": 19, "O": 40, "Si": 14}, "density_g_per_cm3": 2.592, "youngs_modulus_gpa": 123.145, "mean_coordination": 3.805, "mean_bond_length_angstrom": 1.667, "formation_energy_ev_per_atom": -2.231, "static_dielectric_constant": 6.008, "refractive_index": 1.688, "tauc_gap_ev": 5.796, "bulk_modulus_gpa": 87.534, "shear_modulus_gpa": 48.654, "electronic_dielectric_constant": 2.799, "hse06_gap_between_levels_at_gamma_ev": 5.414, "failures": [], "structure_from_the_learned_potential": {"cubic_cell_side_angstrom": 10.495, "positions_angstrom": {"Al": [[0.184, 2.318, 7.871], [1.363, 4.779, 10.165], [7.917, 0.82, 8.863], [6.191, 4.088, 8.661], [4.077, 7.556, 3.353], [0.21, 3.14, 1.99], [5.099, 1.071, 2.193], [7.256, 9.136, 6.914], [4.366, 10.446, 4.815], [8.166, 8.098, 9.669], [8.867, 5.286, 0.302], [2.867, 8.638, 5.745], [10.209, 10.36, 1.809]], "B": [[4.399, 3.12, 6.461], [7.655, 3.082, 10.202], [2.714, 6.053, 5.553], [6.21, 5.858, 6.396], [7.968, 1.169, 6.008], [2.221, 1.291, 3.194], [6.213, 7.079, 8.295], [8.196, 6.991, 2.009], [0.462, 8.901, 4.49], [4.856, 3.232, 0.436], [0.099, 1.878, 10.051], [0.888, 5.351, 4.364], [2.912, 2.905, 1.331], [10.361, 5.954, 2.866]], "N": [[7.712, 0.383, 7.171], [3.579, 0.464, 3.198], [9.633, 6.458, 1.76], [10.198, 8.862, 5.729], [5.007, 3.543, 5.125], [7.424, 8.73, 5.122], [5.526, 4.27, 10.464], [3.162, 8.359, 1.873], [1.561, 6.518, 0.524], [8.427, 0.321, 1.906], [1.531, 5.435, 8.428], [6.165, 5.715, 7.711], [6.219, 6.038, 5.079], [6.492, 2.005, 3.108], [1.831, 8.842, 4.232], [2.826, 7.055, 6.615], [4.198, 2.263, 1.08], [1.568, 5.099, 5.574], [3.558, 6.025, 4.332]], "O": [[5.845, 10.23, 1.359], [5.956, 8.17, 7.516], [0.05, 8.956, 0.756], [7.971, 4.281, 9.567], [5.045, 3.279, 7.621], [3.166, 2.503, 6.459], [9.993, 6.349, 6.839], [2.568, 3.973, 0.634], [0.924, 8.147, 8.127], [0.545, 4.689, 3.092], [7.708, 9.875, 9.937], [9.973, 9.339, 3.504], [6.967, 2.243, 9.352], [3.082, 10.409, 6.113], [9.596, 1.462, 9.117], [7.345, 5.862, 1.262], [9.472, 6.858, 9.923], [8.691, 8.381, 7.907], [0.078, 1.57, 0.861], [7.935, 2.881, 0.988], [10.326, 4.236, 0.543], [4.453, 6.44, 0.889], [7.884, 8.219, 1.199], [0.899, 1.135, 6.904], [7.512, 2.467, 5.752], [5.553, 0.969, 5.376], [5.401, 4.824, 2.704], [1.037, 2.628, 9.401], [6.707, 7.175, 9.539], [0.224, 6.542, 4.047], [10.212, 3.765, 7.127], [1.399, 0.2, 2.388], [3.227, 7.591, 9.373], [8.108, 6.962, 3.376], [2.044, 2.499, 2.352], [5.766, 7.582, 2.996], [1.7, 1.53, 4.462], [9.374, 2.615, 2.995], [8.662, 0.619, 4.936], [4.365, 8.705, 4.761]], "Si": [[8.047, 1.923, 2.385], [6.821, 7.441, 4.205], [3.091, 7.289, 0.523], [7.36, 9.811, 1.121], [2.504, 9.552, 2.801], [10.111, 7.936, 7.158], [0.119, 7.356, 0.605], [4.94, 5.022, 4.268], [0.567, 5.116, 7.042], [6.201, 2.321, 4.762], [5.703, 5.489, 1.235], [8.885, 9.52, 4.798], [2.178, 1.315, 5.996], [2.177, 7.025, 8.222]]}}, "structure_relaxed_by_dft": {"cubic_cell_side_angstrom": 10.489, "positions_angstrom": {"Al": [[0.169, 2.311, 7.858], [1.353, 4.741, 10.135], [7.913, 0.817, 8.863], [6.203, 4.102, 8.661], [4.083, 7.536, 3.321], [0.224, 3.145, 2.002], [5.104, 1.073, 2.187], [7.236, 9.143, 6.905], [4.379, 10.438, 4.813], [8.143, 8.085, 9.663], [8.868, 5.283, 0.302], [2.887, 8.628, 5.734], [10.212, 10.351, 1.798]], "B": [[4.404, 3.113, 6.473], [7.65, 3.079, 10.211], [2.708, 6.051, 5.55], [6.209, 5.851, 6.395], [7.968, 1.175, 6.003], [2.23, 1.303, 3.213], [6.173, 7.095, 8.291], [8.207, 6.988, 2.014], [0.461, 8.878, 4.487], [4.853, 3.244, 0.434], [0.091, 1.906, 10.051], [0.912, 5.344, 4.347], [2.915, 2.914, 1.34], [10.375, 5.968, 2.853]], "N": [[7.718, 0.389, 7.162], [3.581, 0.471, 3.198], [9.634, 6.465, 1.756], [10.178, 8.839, 5.72], [4.99, 3.535, 5.122], [7.404, 8.734, 5.106], [5.527, 4.283, 10.459], [3.154, 8.362, 1.87], [1.554, 6.505, 0.52], [8.428, 0.323, 1.905], [1.518, 5.425, 8.41], [6.161, 5.726, 7.713], [6.21, 6.024, 5.073], [6.495, 2.0, 3.113], [1.831, 8.838, 4.238], [2.833, 7.053, 6.613], [4.201, 2.275, 1.09], [1.568, 5.089, 5.569], [3.54, 6.017, 4.315]], "O": [[5.843, 10.217, 1.363], [5.927, 8.182, 7.496], [0.058, 8.954, 0.741], [7.97, 4.279, 9.562], [5.076, 3.275, 7.619], [3.167, 2.498, 6.492], [9.971, 6.335, 6.825], [2.561, 3.975, 0.635], [0.906, 8.133, 8.126], [0.551, 4.686, 3.08], [7.713, 9.866, 9.931], [9.964, 9.325, 3.491], [6.962, 2.23, 9.368], [3.099, 10.395, 6.113], [9.586, 1.472, 9.115], [7.349, 5.856, 1.262], [9.452, 6.852, 9.905], [8.659, 8.365, 7.894], [0.092, 1.578, 0.862], [7.926, 2.891, 1.007], [10.312, 4.232, 0.552], [4.44, 6.437, 0.918], [7.879, 8.211, 1.196], [0.914, 1.112, 6.932], [7.516, 2.48, 5.744], [5.554, 0.971, 5.389], [5.404, 4.807, 2.706], [1.011, 2.684, 9.387], [6.655, 7.204, 9.541], [0.266, 6.555, 4.031], [10.19, 3.748, 7.095], [1.389, 0.207, 2.405], [3.219, 7.581, 9.367], [8.118, 6.953, 3.386], [2.052, 2.509, 2.371], [5.775, 7.546, 2.979], [1.71, 1.535, 4.485], [9.385, 2.606, 3.002], [8.662, 0.62, 4.927], [4.364, 8.702, 4.718]], "Si": [[8.051, 1.922, 2.394], [6.821, 7.423, 4.206], [3.079, 7.283, 0.525], [7.364, 9.804, 1.12], [2.501, 9.554, 2.81], [10.086, 7.923, 7.153], [0.119, 7.353, 0.587], [4.925, 5.012, 4.264], [0.556, 5.102, 7.025], [6.201, 2.326, 4.763], [5.705, 5.49, 1.242], [8.878, 9.51, 4.781], [2.188, 1.307, 6.018], [2.168, 7.016, 8.213]]}}, "notes_on_the_results": {"known_limit": "Over the 6 cells of amorphous Si₃₅B₃₄Al₃₁ oxynitride with 33% N, 7 of the 83 B atoms have only two neighbours. The learned potential's fast quench often leaves such atoms, so boron's coordination here, and the properties that depend on it, needn't be a real glass's."}, "run_times": ["melt and quench on the learned potential PET-MAD-S 1.6 (with VASP's single points, to correct its pressure), 6 runs (95 to 100 atoms): 10,818 to 11,290 s each on 4 vCPUs (AMD EPYC).", "r²SCAN+rVV10 relaxation in VASP, 6 runs (95 to 100 atoms): 221 to 497 s each on 16 vCPUs (AMD EPYC).", "r²SCAN response to a field in VASP, 4 runs (95 to 100 atoms): 501 to 1,860 s each on 16 vCPUs (AMD EPYC, Intel Xeon).", "r²SCAN+rVV10 force constants in VASP, 4 runs (95 to 100 atoms): 443 to 1,214 s each on 16 vCPUs (AMD EPYC).", "r²SCAN+rVV10 elastic constants in VASP, 6 runs (95 to 100 atoms): 555 to 897 s each on 16 vCPUs (AMD EPYC, Intel Xeon).", "HSE06 levels in VASP, 4 runs (95 to 100 atoms): 84 to 126 s each on 16 vCPUs (AMD EPYC, Intel Xeon).", "r²SCAN optical spectrum in VASP, 4 runs (95 to 100 atoms): 283 to 681 s each on 16 vCPUs (AMD EPYC, Intel Xeon)."]}